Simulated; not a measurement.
{"formula": "CaAlSiO4F", "space_group": "C2/c", "property": "point defect", "of": {"defect": "Cl on O's site", "site": ["O", "8f", 0.196, 0.4345, 0.9075]}, "method": {"name": "r²SCAN supercell at one k-point, searched from several starting structures in PBEsol, corrected for its size, and set against HSE06's band edges", "program": "VASP 6.6.1, with our DFT code for the band edges and the permittivity, and pydefect 0.10.1 for the correction", "known_error": "Twenty donors' levels were 0.15 eV from measured ones on average, but the seven deeper than 0.1 eV were 0.4 off and the worst 1.4; formation energies were 0.5 eV off for Schottky and Frenkel pairs, nearly all in halides, and a like calculation of neutral oxygen vacancies was 0.8 eV off."}, "notes": ["Charges from +1 to −1 were calculated, in a supercell of 80 atoms whose images lie 9.8 Å apart. There, at one mean-value k-point, away from Γ, VASP relaxed eleven defect structures with PBEsol, and then, with r²SCAN, the best at each charge that the defect held. A relaxation stops, often at its first step in the second functional, once it is predicted to gain under 4 meV more in the first or 8 meV in the second, and that gain is counted. One that runs out of steps may have up to 50 meV left. The size correction (after Kumagai and Oba) uses a static permittivity of 7.2 to 12.4 by axis. Of two sites it is on the one that is lowest at a charge of +1, by 0.39 eV in PBEsol. Its other charges were started only there, and on another site its levels may differ.", "The remaining notes are on the crystal's structure and ground state.", "The gap in r²SCAN is typically 20 to 30% too narrow, by our tests."], "caution": "Some of these results are doubtful; see the notes after them.", "structure": {"cell": {"a": 6.445, "b": 8.503, "c": 6.923, "beta": 114.81}, "sites": [["Ca", "4e", 0, 0.3356, 0.25], ["Al", "4a", 0, 0, 0], ["Si", "4e", 0, 0.6855, 0.25], ["O", "8f", 0.0981, 0.2054, 0.6113], ["O", "8f", 0.196, 0.4345, 0.9075], ["F", "4e", 0, 0.0676, 0.25]], "relaxed_in": "r²SCAN", "starting_structure": "a measured one from the Crystallography Open Database"}, "values": {"host_band_gap_eV": 7.27, "stable_charges": null, "transition_levels": [{"charges": "+1/0", "above_valence_band_eV": null, "below_conduction_band_eV": null}, {"charges": "0/-1", "above_valence_band_eV": null, "below_conduction_band_eV": null}], "formation_energy_with_fermi_level_at_valence_band_top_eV": {"+1": -1.47, "0": null, "-1": 9.91}, "formation_energy_with_fermi_level_in_mid_gap_eV": 2.17, "growth_for_these_energies": {"favours_the_defect": "most", "chemical_potentials_from_elements_at_0_K_eV": {"Cl": -2.7, "O": -4.53}, "in_equilibrium_with": ["elemental Si", "solid SiO₂ from the Materials Project", "solid Al₂SiO₅ from the Materials Project", "solid CaClF from the Materials Project"]}, "unpaired_electrons": {"+1": 0, "0": 1, "-1": 0}}, "ground_state": {"method": "r²SCAN", "program": "our DFT code", "energy_above_hull_meV_per_atom": 0, "magnetic_order": "none"}, "notes_on_the_results": {"notes": ["Aligned by the mean electrostatic potential, HSE06's valence-band top lies 0.85 eV below r²SCAN's, and its conduction-band bottom 0.23 eV above r²SCAN's, whose gap is 6.18 eV with the supercell's settings. Unless it is said below, a deep level stays put while those edges move, so its depth changes by that edge's shift.", "The charges' crossing (+1/−1) lies 5.69 eV above the valence-band top.", "At a charge of +1, it has 1 Si at 2.19 Å, 1 Al at 2.42 Å, 2 Ca at 2.59 to 2.91 Å and 1 F at 2.66 Å, where O had 1 Si at 1.63 Å, 1 Al at 1.87 Å, 1 Ca at 2.33 Å and 1 F at 2.62 Å, and lies 0.5 Å off the site. At a charge of −1, it has 1 Al at 2.28 Å, 2 Ca at 2.54 to 2.78 Å, 1 F at 2.68 Å and 2 O at 2.75 Å, where O had 1 Si at 1.63 Å, 1 Al at 1.87 Å, 1 Ca at 2.33 Å, 2 O at 2.55 to 2.66 Å and 1 F at 2.62 Å (of which 1 Si is now 2.85 Å away), and lies 0.4 Å off the site, and one Si atom has moved 1.1 Å away from the defect's site. At a charge of 0 the defect has the localised electron. 29% of its orbital is on one Si, with 58% in all on five O nearby. The Si's 3 bonds to O, of 1.60 Å, lengthen by 0.04 Å, and its bond to Cl, of 2.19 Å, lengthens by 0.48 Å. The Si moves 0.50 Å relative to those neighbours.", "The following capture's numbers are only for information, and aren't settled, since the energy of one of its two charges isn't. At a charge of 0 the defect can capture a hole from the valence-band top, which frees 5.29 eV. The atoms then move, by 4.1 amu^½ Å in mass-weighted distance, and give 2.87 eV to phonons, so the emission peaks at 2.42 eV. Of that relaxation, 0.45 eV is the correction for the cell's size, mostly for the ions' polarisation beyond it. The motion and its forces are only those within the cell. By the forces that set off that motion, the phonons' mean energy is 65 meV, and so the Huang–Rhys factor is 44. That makes the band 1.02 eV wide at half its height in the cold, and 1.10 eV at 300 K. The two states' parabolas cross 0.51 eV up, which is the classical barrier to capture without light. Any error in HSE06's gap passes into these energies.", "At a charge of 0 the electron is loosely trapped. In our tests such ones came out up to 1.1 eV deeper than in HSE06, so that charge's energy and levels aren't settled.", "These numbers aren't settled, and are only for information. The charges that came out stable are +1, 0 and −1. With the Fermi level at the valence-band top, the formation energy came out at 3.82 eV at a charge of 0. A localised carrier's energy is from an orbital of the distorted cell without it, and moves with its band edge from r²SCAN to HSE06. Counted from the valence-band top, the runs put the level (+1/0) at 5.29 eV and the level (0/−1) at 6.09 eV.", "Cl₂, F₂ and O₂ are taken as no richer than at 1000 K and 1 bar, and all else is at 0 K. With the Fermi level less than 1.47 eV above the valence-band top its energy is below zero, so it would form until it had pushed the Fermi level back.", "Only the nearest neighbours are listed, so longer bonds may be left out. HSE06 often makes so wide a gap too narrow, by a few tenths of an eV or, in the widest, by over 2 eV, so levels may lie further from one edge or both than is given, and one just inside the true gap may be missed. The edges' error also passes into the formation energies of charged states, and of those with a shallow or localised carrier."]}, "run_times": {"this_property": ["Our DFT code, r²SCAN single point (16 atoms, 63 k-points): 8 s on 4 vCPUs (AMD EPYC).", "Our DFT code, HSE06 single point (16 atoms, 30 k-points): 19 s on 16 vCPUs (AMD EPYC).", "Our DFT code, r²SCAN single point with band energies (16 atoms, 135 k-points, bands at 4 k-points): 17 s on 4 vCPUs (AMD EPYC).", "Our DFT code, r²SCAN DFPT Γ-point phonons, permittivity and Born charges with their ground state (16 atoms, 63 k-points, further k-points of its own for the field's response): 32 s on 16 vCPUs (AMD EPYC).", "pydefect, finite-size charge corrections, 13 runs: 1 to 3 s each on 4 vCPUs (AMD EPYC), summing to 31 s.", "Its runs, timed or not, include those on the perfect crystal, and any on an element, but not those behind its hull of competing phases."]}}